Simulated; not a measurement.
{"material": "amorphous Ti₀.₆Be₀.₄O₁.₆ on monolayer WS₂", "family": "amorphous insulators on monolayer channels", "design": {"channel": "WS2", "host": "Ti", "guest": "Be", "share": 0.4, "nitrogen": 0}, "what": "one periodic stack of amorphous Ti₀.₆Be₀.₄O₁.₆ and monolayer WS₂, with two interfaces", "formula": "Be20Ti30W12H8O84S24", "method": "A stack is periodic, with one perfect trigonal prismatic sheet of 12 formula units between the two faces of a film of the insulator. The film was melted and quenched alone by the learned potential PET-MAD, with every mass set to 25 u, and four hydrogens on each face, which extra anions balance (two H₂O in an oxide). Restraints kept it within 21 Å, the anions apart, and each hydrogen on an anion near its face. That potential, with D3's dispersion, laid the sheet on the film and set the stack's height. Then r²SCAN+rVV10 relaxed its atoms for up to about eight steps at Γ, and r²SCAN at one other k-point lined up the sheet and the film's middle by the potentials at their atoms. The insulator's edges are medians over 6 cells of the glass alone, which PET-MAD quenched and r²SCAN relaxed. They are from PBE0 with 1/ε∞ of exact exchange, in one snapshot of PET-MAD's zero-point and 300 K vibrations. The sheet is cut from the 2H crystal, as r²SCAN+rVV10 relaxes that. Its edges are the free sheet's in HSE06, each moved as spin–orbit coupling moves r²SCAN's. The code is our DFT code, but for the crystal, the spin–orbit shifts and the glass's ε∞, which are VASP's.", "check_against_measurements": {"summary": "This method failed its check, against 20 barriers for holes by photoemission on MoS₂ and WS₂ of one or more layers. A change of insulator was 1.31 eV off (root mean square), where 0.5 was allowed and predicting no change gives 1.28. The values were 1.0 eV off, and the worst, one each of TiO₂ and ZnO, 2.5 eV. Three changes of channel on silica were 0.95 eV off, against 0.57. Six conduction edges by internal photoemission were from 0.4 eV too low to 1.4 eV too high. These figures are from before hydrogen was tethered to the anions in the melt. The channel's gap, which the barrier for electrons subtracts, is unchecked, as are the density, the permittivity and the bonds.", "properties": {}}, "caveats": ["The barriers rest on the dipoles of the film's faces, which the potential and the assumed amount of hydrogen set, and the standard errors leave that out. The potential feels no long-range field, and nothing keeps a film unpolarised. So a stack's barriers are for the film's middle, between faces whose own can differ by 2 eV. An insulator that is grown on a sheet may meet it quite differently, and its screening of the sheet's gap isn't included.", "A stack has a gap if r²SCAN gives it over 0.3 eV at its one k-point. The others are averaged in, and the mean is unsound if they are the majority.", "By our own rule, a cell is partly crystallised if its cations' strongest Bragg peak is over half a perfect crystal's. Glassy ones have 0.15 to 0.4 of it, and some lie between.", "The hybrid's gaps of these glasses can miss those of real films by about 2 eV either way. Silica's is 9.9 eV against a measured 8.9 (Afanas'ev and Stesmans, 2000).", "The quick quench leaves defects in some films, such as molecules of water, or silicon with under four anions."], "this_stack": {"electron_barrier_ev": 0.898, "hole_barrier_ev": 2.065, "r2scan_gap_at_one_k_point_ev": 2.313}, "mean_of_all_stacks": {"electron_barrier_ev": 0.59, "hole_barrier_ev": 2.372, "percent_with_a_gap": 100.0}, "partly_crystallised": false, "strongest_bragg_peak_of_the_cations": 0.284, "closest_pair_across_without_hydrogen": {"atoms": "S–O", "angstrom": 2.97}, "hydrogens_on_no_anion": 0, "oxygens_with_two_or_more_hydrogens": 0, "quench_ps": 15.0, "structure_from_learned_potential": {"lattice_angstrom": [[10.97, 0.0, 0.0], [-5.485, 9.5, 0.0], [0.0, 0.0, 24.091]], "sites_fractional": [["W", 0.1831, 0.6581, 0.0616], ["S", 0.8487, 0.3252, 0.9961], ["S", 0.8492, 0.3244, 0.1253], ["W", 0.3488, 0.9916, 0.0614], ["S", 0.0173, 0.6587, 0.9968], ["S", 0.0158, 0.6589, 0.1262], ["W", 0.1825, 0.1581, 0.061], ["S", 0.8493, 0.8241, 0.9962], ["S", 0.8507, 0.8269, 0.1254], ["W", 0.3486, 0.4908, 0.0619], ["S", 0.0164, 0.1584, 0.9955], ["S", 0.0148, 0.1581, 0.1245], ["W", 0.5155, 0.8247, 0.0616], ["S", 0.1842, 0.4927, 0.9964], ["S", 0.1816, 0.4905, 0.1263], ["W", 0.5157, 0.3246, 0.0613], ["S", 0.1825, 0.9918, 0.9963], ["S", 0.182, 0.9924, 0.1261], ["W", 0.6835, 0.658, 0.062], ["S", 0.3492, 0.3255, 0.9966], ["S", 0.3486, 0.3241, 0.1262], ["W", 0.8489, 0.9917, 0.06], ["S", 0.517, 0.6571, 0.9985], ["S", 0.5158, 0.6587, 0.1267], ["W", 0.6817, 0.1575, 0.0607], ["S", 0.349, 0.8246, 0.9966], ["S", 0.3495, 0.8256, 0.1265], ["W", 0.8494, 0.492, 0.0613], ["S", 0.515, 0.1577, 0.9963], ["S", 0.5164, 0.1582, 0.126], ["W", 0.0169, 0.8254, 0.0611], ["S", 0.6828, 0.4918, 0.9967], ["S", 0.6829, 0.4911, 0.1263], ["W", 0.0162, 0.3252, 0.0605], ["S", 0.6809, 0.9904, 0.9957], ["S", 0.6831, 0.9913, 0.125], ["O", 0.7243, 0.129, 0.2382], ["Be", 0.9123, 0.7604, 0.7554], ["O", 0.7489, 0.7347, 0.3192], ["O", 0.4604, 0.7779, 0.6762], ["Ti", 0.2908, 0.2215, 0.6154], ["Be", 0.3131, 0.6654, 0.8479], ["Ti", 0.8829, 0.7247, 0.3628], ["O", 0.9602, 0.9054, 0.7179], ["O", 0.8382, 0.0733, 0.324], ["Be", 0.6089, 0.9403, 0.4225], ["O", 0.2528, 0.3619, 0.5351], ["Ti", 0.812, 0.934, 0.7876], ["Ti", 0.9296, 0.0038, 0.6674], ["O", 0.1482, 0.5952, 0.7011], ["O", 0.8927, 0.57, 0.3802], ["O", 0.1141, 0.0712, 0.3402], ["O", 0.4672, 0.3604, 0.5807], ["Be", 0.8685, 0.9591, 0.4349], ["O", 0.3347, 0.1084, 0.7661], ["Be", 0.1166, 0.2849, 0.6583], ["Be", 0.0154, 0.5511, 0.7461], ["O", 0.1577, 0.6364, 0.5839], ["O", 0.6513, 0.8569, 0.8196], ["O", 0.0204, 0.6953, 0.7725], ["O", 0.0794, 0.8559, 0.5067], ["O", 0.9485, 0.1299, 0.4289], ["Ti", 0.5237, 0.4748, 0.4094], ["O", 0.1809, 0.1189, 0.4497], ["O", 0.5334, 0.1622, 0.5767], ["O", 0.5698, 0.0771, 0.6985], ["O", 0.7029, 0.4996, 0.6394], ["O", 0.232, 0.5895, 0.3633], ["Ti", 0.8046, 0.6796, 0.5918], ["O", 0.2258, 0.389, 0.4222], ["O", 0.804, 0.3077, 0.3277], ["O", 0.586, 0.9037, 0.4868], ["Be", 0.8878, 0.97, 0.5506], ["O", 0.508, 0.4102, 0.7503], ["Ti", 0.0376, 0.1383, 0.2933], ["O", 0.1944, 0.8109, 0.4165], ["O", 0.3728, 0.611, 0.5742], ["Ti", 0.5336, 0.0061, 0.5308], ["O", 0.1711, 0.6575, 0.8587], ["O", 0.8768, 0.6449, 0.8793], ["O", 0.9958, 0.4049, 0.4004], ["O", 0.8822, 0.0027, 0.2403], ["Be", 0.6499, 0.8012, 0.4781], ["Ti", 0.0007, 0.5345, 0.6397], ["O", 0.8704, 0.8771, 0.6042], ["O", 0.0687, 0.3004, 0.3268], ["O", 0.5113, 0.6371, 0.4724], ["Ti", 0.4433, 0.2257, 0.5199], ["O", 0.9579, 0.6676, 0.6248], ["O", 0.3508, 0.0701, 0.3819], ["Ti", 0.6702, 0.3484, 0.5946], ["Ti", 0.3798, 0.0182, 0.7123], ["Ti", 0.6159, 0.7732, 0.3436], ["O", 0.5937, 0.8795, 0.2884], ["Be", 0.776, 0.6866, 0.8464], ["Ti", 0.1633, 0.9927, 0.3961], ["O", 0.3203, 0.8338, 0.2997], ["O", 0.7234, 0.3387, 0.4338], ["Be", 0.5361, 0.6972, 0.8323], ["Ti", 0.1768, 0.7307, 0.3407], ["O", 0.5292, 0.3424, 0.3659], ["O", 0.334, 0.864, 0.7581], ["Ti", 0.1627, 0.7617, 0.4913], ["O", 0.8359, 0.6686, 0.5195], ["Be", 0.6902, 0.2004, 0.464], ["O", 0.2807, 0.3464, 0.6716], ["O", 0.4595, 0.3768, 0.4745], ["O", 0.3753, 0.6434, 0.7917], ["Be", 0.0491, 0.4783, 0.4605], ["O", 0.8839, 0.8201, 0.8151], ["Ti", 0.4669, 0.5248, 0.5409], ["Ti", 0.3281, 0.7099, 0.731], ["Ti", 0.6351, 0.9749, 0.6656], ["O", 0.6837, 0.1058, 0.4097], ["Ti", 0.3605, 0.6389, 0.4199], ["O", 0.3396, 0.8679, 0.5338], ["Ti", 0.3438, 0.7848, 0.6062], ["O", 0.7114, 0.8722, 0.4083], ["O", 0.8876, 0.4784, 0.705], ["O", 0.9801, 0.1285, 0.5383], ["O", 0.7416, 0.1674, 0.52], ["Be", 0.1404, 0.4182, 0.3732], ["Ti", 0.8028, 0.5136, 0.4623], ["O", 0.0242, 0.4367, 0.791], ["Ti", 0.536, 0.1814, 0.3826], ["O", 0.9895, 0.5771, 0.4803], ["Be", 0.7496, 0.0061, 0.267], ["O", 0.7092, 0.5965, 0.4224], ["O", 0.5098, 0.1271, 0.4709], ["O", 0.2787, 0.119, 0.5502], ["O", 0.5501, 0.0947, 0.3162], ["O", 0.9172, 0.1142, 0.8141], ["O", 0.6876, 0.4093, 0.5267], ["Be", 0.6253, 0.5499, 0.7724], ["Be", 0.4814, 0.9292, 0.3056], ["O", 0.3, 0.8862, 0.6496], ["O", 0.1874, 0.9287, 0.8513], ["O", 0.075, 0.3727, 0.6146], ["O", 0.8064, 0.0879, 0.6237], ["Ti", 0.8944, 0.2258, 0.5659], ["O", 0.6199, 0.6102, 0.8306], ["O", 0.3616, 0.1632, 0.6686], ["O", 0.75, 0.9429, 0.7125], ["Ti", 0.1262, 0.2436, 0.4721], ["Be", 0.7792, 0.5291, 0.6969], ["Ti", 0.873, 0.2055, 0.376], ["O", 0.032, 0.5591, 0.3006], ["Ti", 0.3411, 0.2751, 0.7364], ["O", 0.6211, 0.6411, 0.5766], ["Be", 0.6963, 0.1942, 0.2906], ["Be", 0.9201, 0.458, 0.3495], ["O", 0.0018, 0.2117, 0.7071], ["O", 0.5476, 0.9219, 0.5942], ["O", 0.0265, 0.3639, 0.5064], ["O", 0.7652, 0.6251, 0.7393], ["Ti", 0.0432, 0.2695, 0.7771], ["O", 0.2264, 0.6031, 0.4761], ["O", 0.8499, 0.3713, 0.6016], ["O", 0.1616, 0.206, 0.2345], ["O", 0.8198, 0.8843, 0.4972], ["Ti", 0.1849, 0.4844, 0.5545], ["O", 0.949, 0.8639, 0.4195], ["O", 0.0935, 0.13, 0.6314], ["O", 0.4714, 0.8184, 0.3908], ["O", 0.2144, 0.2925, 0.7847], ["Ti", 0.0734, 0.7458, 0.8433], ["O", 0.4772, 0.5901, 0.365], ["O", 0.0578, 0.8127, 0.3311], ["O", 0.434, 0.6837, 0.8848], ["Be", 0.9252, 0.8156, 0.4875], ["H", 0.0715, 0.5118, 0.28], ["H", 0.2605, 0.2637, 0.242], ["H", 0.7985, 0.1892, 0.2133], ["H", 0.8917, 0.9593, 0.2072], ["H", 0.4625, 0.7244, 0.9207], ["H", 0.8423, 0.5643, 0.9032], ["H", 0.2429, 0.0008, 0.8228], ["H", 0.0716, 0.4941, 0.8239]]}, "structure_after_r2scan": {"lattice_angstrom": [[10.97, 0.0, 0.0], [-5.485, 9.5, 0.0], [0.0, 0.0, 24.091]], "sites_fractional": [["W", 0.1985, 0.6398, 0.0597], ["S", 0.8649, 0.3073, 0.994], ["S", 0.8659, 0.3067, 0.124], ["W", 0.365, 0.9742, 0.0599], ["S", 0.0325, 0.6409, 0.9947], ["S", 0.0322, 0.6406, 0.1248], ["W", 0.1983, 0.1402, 0.0591], ["S", 0.8651, 0.8066, 0.9945], ["S", 0.8659, 0.8083, 0.1246], ["W", 0.3652, 0.4733, 0.0597], ["S", 0.0321, 0.1404, 0.9933], ["S", 0.0313, 0.1402, 0.1232], ["W", 0.5316, 0.8063, 0.0595], ["S", 0.1996, 0.4743, 0.994], ["S", 0.1979, 0.4727, 0.1247], ["W", 0.5317, 0.3066, 0.0595], ["S", 0.1988, 0.9737, 0.9944], ["S", 0.1985, 0.9746, 0.125], ["W", 0.699, 0.6403, 0.0602], ["S", 0.3653, 0.3071, 0.9942], ["S", 0.3649, 0.3062, 0.1246], ["W", 0.8648, 0.9739, 0.0585], ["S", 0.5334, 0.6392, 0.9952], ["S", 0.5317, 0.6402, 0.1251], ["W", 0.6979, 0.1399, 0.0591], ["S", 0.3643, 0.8077, 0.9951], ["S", 0.3652, 0.8068, 0.1249], ["W", 0.8654, 0.474, 0.0596], ["S", 0.531, 0.1399, 0.9942], ["S", 0.5322, 0.1405, 0.1248], ["W", 0.0325, 0.8077, 0.0597], ["S", 0.6986, 0.4738, 0.9947], ["S", 0.6985, 0.4729, 0.125], ["W", 0.0323, 0.3071, 0.0587], ["S", 0.6973, 0.973, 0.9937], ["S", 0.6982, 0.9731, 0.1239], ["O", 0.7172, 0.1322, 0.2401], ["Be", 0.9087, 0.7667, 0.7547], ["O", 0.7498, 0.7387, 0.3175], ["O", 0.4577, 0.7803, 0.6764], ["Ti", 0.289, 0.226, 0.6163], ["Be", 0.3095, 0.6658, 0.848], ["Ti", 0.8797, 0.7299, 0.3633], ["O", 0.9668, 0.9046, 0.7138], ["O", 0.8359, 0.0776, 0.3246], ["Be", 0.6072, 0.9489, 0.421], ["O", 0.2494, 0.3659, 0.536], ["Ti", 0.7992, 0.9418, 0.7897], ["Ti", 0.9293, 0.0043, 0.668], ["O", 0.1452, 0.602, 0.7011], ["O", 0.8936, 0.5774, 0.3815], ["O", 0.111, 0.0784, 0.3399], ["O", 0.4635, 0.3641, 0.5814], ["Be", 0.8634, 0.9639, 0.4353], ["O", 0.3294, 0.11, 0.766], ["Be", 0.1123, 0.2845, 0.659], ["Be", 0.0118, 0.5553, 0.7463], ["O", 0.1531, 0.639, 0.5842], ["O", 0.6384, 0.8657, 0.8216], ["O", 0.0163, 0.6988, 0.7733], ["O", 0.0733, 0.8606, 0.5079], ["O", 0.9447, 0.1341, 0.4297], ["Ti", 0.5152, 0.4782, 0.4095], ["O", 0.175, 0.1217, 0.4502], ["O", 0.5279, 0.1655, 0.5769], ["O", 0.5679, 0.0787, 0.6985], ["O", 0.6979, 0.5037, 0.6403], ["O", 0.2328, 0.5971, 0.3649], ["Ti", 0.7987, 0.6828, 0.5912], ["O", 0.2241, 0.3931, 0.423], ["O", 0.7979, 0.3111, 0.3296], ["O", 0.5729, 0.9038, 0.4845], ["Be", 0.8827, 0.9748, 0.5509], ["O", 0.5045, 0.4119, 0.751], ["Ti", 0.0355, 0.1463, 0.2931], ["O", 0.1883, 0.8148, 0.4177], ["O", 0.3684, 0.6158, 0.5742], ["Ti", 0.5271, 0.0097, 0.5305], ["O", 0.1681, 0.658, 0.8586], ["O", 0.8713, 0.6511, 0.8769], ["O", 0.9948, 0.4128, 0.4016], ["O", 0.8802, 0.0103, 0.2401], ["Be", 0.6442, 0.8068, 0.4772], ["Ti", 0.9956, 0.5391, 0.6397], ["O", 0.8657, 0.8798, 0.6036], ["O", 0.064, 0.3064, 0.3287], ["O", 0.5071, 0.644, 0.4725], ["Ti", 0.4394, 0.2311, 0.5203], ["O", 0.953, 0.6714, 0.623], ["O", 0.3466, 0.075, 0.3843], ["Ti", 0.6652, 0.3525, 0.595], ["Ti", 0.3769, 0.0207, 0.713], ["Ti", 0.6188, 0.7786, 0.3422], ["O", 0.5926, 0.8821, 0.2889], ["Be", 0.7721, 0.6945, 0.8442], ["Ti", 0.1599, 0.9967, 0.3956], ["O", 0.3128, 0.8366, 0.3018], ["O", 0.7194, 0.3438, 0.4349], ["Be", 0.5298, 0.7018, 0.8325], ["Ti", 0.1682, 0.7339, 0.3413], ["O", 0.5231, 0.3464, 0.3673], ["O", 0.3317, 0.8679, 0.7597], ["Ti", 0.1556, 0.7653, 0.4927], ["O", 0.8286, 0.6732, 0.5179], ["Be", 0.6891, 0.2057, 0.4651], ["O", 0.2769, 0.3489, 0.6726], ["O", 0.4571, 0.3859, 0.4763], ["O", 0.3713, 0.6451, 0.7918], ["Be", 0.0467, 0.4846, 0.4617], ["O", 0.8745, 0.8296, 0.8122], ["Ti", 0.4624, 0.5294, 0.5407], ["Ti", 0.3245, 0.7144, 0.7314], ["Ti", 0.6295, 0.9739, 0.6659], ["O", 0.6852, 0.114, 0.4114], ["Ti", 0.3608, 0.656, 0.4202], ["O", 0.3329, 0.8727, 0.5351], ["Ti", 0.3386, 0.7877, 0.6064], ["O", 0.707, 0.8772, 0.4083], ["O", 0.884, 0.4835, 0.7051], ["O", 0.9774, 0.1331, 0.5388], ["O", 0.7372, 0.1691, 0.5211], ["Be", 0.1401, 0.4252, 0.3752], ["Ti", 0.7986, 0.5202, 0.4623], ["O", 0.0225, 0.4415, 0.7899], ["Ti", 0.5346, 0.1866, 0.3848], ["O", 0.9852, 0.5812, 0.482], ["Be", 0.7457, 0.0112, 0.2671], ["O", 0.7024, 0.5982, 0.4212], ["O", 0.5075, 0.1318, 0.4717], ["O", 0.2744, 0.1249, 0.5502], ["O", 0.5451, 0.0926, 0.3213], ["O", 0.9105, 0.1221, 0.8156], ["O", 0.6832, 0.4144, 0.5275], ["Be", 0.6205, 0.5538, 0.7723], ["Be", 0.4737, 0.9183, 0.3197], ["O", 0.2943, 0.8867, 0.6513], ["O", 0.178, 0.9294, 0.8521], ["O", 0.0709, 0.3741, 0.6159], ["O", 0.8013, 0.0889, 0.6233], ["Ti", 0.8895, 0.2279, 0.5675], ["O", 0.615, 0.6181, 0.8294], ["O", 0.3611, 0.1663, 0.6686], ["O", 0.7492, 0.944, 0.713], ["Ti", 0.1225, 0.2467, 0.473], ["Be", 0.7743, 0.5328, 0.6975], ["Ti", 0.8748, 0.213, 0.3761], ["O", 0.027, 0.5614, 0.3017], ["Ti", 0.337, 0.277, 0.737], ["O", 0.6154, 0.6442, 0.5778], ["Be", 0.6881, 0.193, 0.2935], ["Be", 0.9164, 0.4618, 0.3508], ["O", 0.9971, 0.2104, 0.7078], ["O", 0.5424, 0.9257, 0.594], ["O", 0.024, 0.3704, 0.5075], ["O", 0.7615, 0.6288, 0.7398], ["Ti", 0.0392, 0.2724, 0.7774], ["O", 0.2247, 0.6104, 0.476], ["O", 0.8461, 0.3761, 0.6015], ["O", 0.1616, 0.22, 0.2351], ["O", 0.8134, 0.8899, 0.4975], ["Ti", 0.1796, 0.4856, 0.556], ["O", 0.9437, 0.8682, 0.4202], ["O", 0.0912, 0.1334, 0.6316], ["O", 0.471, 0.8399, 0.3845], ["O", 0.2096, 0.2927, 0.7854], ["Ti", 0.0695, 0.7452, 0.844], ["O", 0.475, 0.6014, 0.3664], ["O", 0.0544, 0.8216, 0.3319], ["O", 0.4309, 0.6877, 0.8866], ["Be", 0.9201, 0.8212, 0.4877], ["H", 0.0648, 0.5147, 0.2796], ["H", 0.2603, 0.2615, 0.2436], ["H", 0.7917, 0.1966, 0.216], ["H", 0.8934, 0.9728, 0.2061], ["H", 0.4672, 0.7607, 0.9141], ["H", 0.8314, 0.5692, 0.9006], ["H", 0.2336, 0.0019, 0.824], ["H", 0.0671, 0.496, 0.8237]]}, "definitions": "The barrier for holes is the channel's valence edge less the insulator's, and that for electrons is the insulator's conduction edge less the channel's. By our own rule, the glass's valence edge passes over one filled level for every 20 anions, which in oxides usually puts it 0.2 to 0.7 eV under the highest, and with nitrogen can put it further. Its conduction edge passes over up to as many empty levels that are spread over fewer than ten atoms.", "run_times": ["r²SCAN and HSE06 on the channel in our DFT code, 2 runs (3 to 12 atoms): 22 to 28 s each on 16 vCPUs (AMD EPYC, Intel Xeon).", "melt, quench and vibrations of the glass with PET-MAD, 6 runs (117 atoms): 2,431 to 4,009 s each on 4 vCPUs (AMD EPYC).", "r²SCAN relaxation of the glass in our DFT code, 6 runs (117 atoms): 171 to 417 s each on 16 vCPUs (AMD EPYC).", "levels of the glass in our DFT code, once with HSE06 and twice with dielectric-dependent PBE0, 6 runs (117 atoms): 434 to 1,098 s each on 16 vCPUs (AMD EPYC, Intel Xeon).", "melt and quench of the film with PET-MAD, 16 runs (142 atoms): 2,211 to 3,028 s each on 4 vCPUs (AMD EPYC).", "relaxation of the sheet on the film with PET-MAD and D3, 16 runs (178 atoms): 366 to 1,260 s each on 4 vCPUs (AMD EPYC, Intel Xeon).", "r²SCAN+rVV10 relaxation of the stack in our DFT code, 16 runs (178 atoms): 61 to 103 s each on 16 vCPUs (AMD EPYC, Intel Xeon)."]}